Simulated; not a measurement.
{"formula": "C6H6BrNO", "space_group": "P2_1/c", "property": "Bader charges", "method": {"name": "r²SCAN+rVV10, with Bader's analysis of the density", "program": "our DFT code", "known_error": "In our tests on over 100 crystals, our DFT code's and VASP's mean charges of an element differed by 0.01 e in the median, and by about 0.3 e at most, in perchlorates, where our DFT code's match a calculation with all the electrons."}, "notes": ["Sites are numbered by element in the order of the structure's list, and are given only where an element's atoms differ by 0.05 e or more.", "A Bader charge is not an oxidation state: in a salt it's usually smaller, and in an alloy it also counts how the atoms share the space.", "Our own script averages the atoms' charges, and gives any maximum of the density on a bond between two like atoms of a non-metal or metalloid to those atoms.", "The remaining notes are on the crystal's structure and ground state.", "In a crystal of molecules, the gap in r²SCAN+rVV10 was typically 35 to 45% narrower than by G₀W₀ in our tests."], "values": {"mean_charges_e": {"C": 0.13, "H": 0.09, "O": -0.62, "N": -0.68, "Br": -0.03}, "charges_of_unlike_sites_e": {"C1": 0.4, "C2": 0.03, "C3": 0.01, "C4": 0.0, "C5": -0.09, "C6": 0.44, "H1": 0.09, "H2": 0.08, "H3": 0.06, "H4": 0.09, "H5": 0.02, "H6": 0.18}, "mean_basin_volumes_Å3": {"C": 9.8, "H": 6.1, "O": 16.0, "N": 9.5, "Br": 32.9}}, "structure": {"cell": {"a": 7.159, "b": 10.976, "c": 8.837, "beta": 117.7}, "sites": [["C", "4e", 0.041, 0.0439, 0.3099], ["C", "4e", 0.0553, 0.6999, 0.045], ["C", "4e", 0.0953, 0.1346, 0.4319], ["C", "4e", 0.1932, 0.5267, 0.7753], ["C", "4e", 0.2651, 0.6709, 0.1504], ["C", "4e", 0.3207, 0.5792, 0.27], ["H", "4e", 0.0099, 0.7279, 0.4511], ["H", "4e", 0.1709, 0.5087, 0.646], ["H", "4e", 0.1692, 0.6242, 0.7828], ["H", "4e", 0.2608, 0.1553, 0.5094], ["H", "4e", 0.3539, -0.0021, 0.3669], ["H", "4e", 0.4812, 0.5545, 0.3594], ["O", "4e", 0.2219, 0.0689, 0.9021], ["N", "4e", 0.1684, 0.5165, 0.2888], ["Br", "4e", 0.4826, 0.738, 0.6378]], "relaxed_in": "r²SCAN+rVV10", "starting_structure": "a measured one from the Crystallography Open Database"}, "ground_state": {"method": "r²SCAN+rVV10", "program": "our DFT code", "energy_above_hull_meV_per_atom": 400, "magnetic_order": "none"}, "notes_on_the_results": {"notes": ["The remaining notes are on the crystal's structure and ground state.", "Its volume ends 7% smaller than in the measured structure from which it began. The calculation leaves out thermal and zero-point expansion.", "Another structure of this formula, in space group Pbca, made of separate C₆H₆ONBr molecules whose atoms are bonded differently, lies 116 meV per atom below the crystal."]}, "run_times": {"this_property": ["Our DFT code, r²SCAN+rVV10 single point with Bader charges (60 atoms, 72 k-points): 40 s on 16 vCPUs (Intel Xeon)."]}}